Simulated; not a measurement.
{"formula": "Gd2Fe3Si5", "space_group": "P4/mnc", "property": "altermagnetism and spin splitting", "method": {"name": "r²SCAN", "program": "dft", "known_error": "Its classing of a given order agreed with a second analysis for all 137 antiferromagnets in our tests, so it is as sure as the calculated order and structure."}, "notes": ["These values belong to the calculated collinear order, which may well not be the real one, and another order would have others.", "The remaining notes are on the crystal's structure and ground state.", "r²SCAN puts the magnetic metals Cr, Fe and Co too low in energy beside many of their compounds, so one that has been made can seem unstable, most of all where that element is among its competing phases.", "r²SCAN can give a metal moments that are too large, or that the real one lacks, and can choose the wrong order."], "caution": "The crystal's structure or ground state is in some doubt; see the notes after the results.", "structure": {"cell": {"a": 10.352, "c": 5.547}, "sites": [["Gd", "8h", 0.068, 0.2366, 0], ["Fe", "4d", 0, 0.5, 0.25], ["Fe", "8h", 0.3534, 0.6241, 0], ["Si", "4e", 0, 0, 0.2794], ["Si", "8g", 0.1777, 0.6777, 0.25], ["Si", "8h", 0.1785, 0.4809, 0]], "relaxed_in": "r²SCAN", "starting_structure": "a calculated one from the Open Quantum Materials Database"}, "values": {"is_altermagnet": false, "largest_spin_moment_within_a_sphere_μB": 7.05, "best_other_order_less_best_altermagnet_meV_per_magnetic_atom": -1.4}, "ground_state": {"method": "r²SCAN", "program": "dft", "energy_above_hull_meV_per_atom": 9, "magnetic_order": "antiferromagnetic", "kind_of_order_is_decided_in_this_method": false}, "notes_on_the_results": {"notes": ["In the calculated order, Fe spins are opposed in all of the Fe1–Fe1 pairs at 2.77 Å and in half of the Fe2–Fe2 pairs at 2.81 Å. In the calculated order, Gd spins are opposed in half of the Gd–Gd pairs at 3.60 Å and in none at 3.98 Å. An element's sites are numbered as they come in the structure. The real crystal's pattern can be another.", "It isn't an altermagnet, since an inversion takes one spin's atoms to the other's, which makes the two spins' bands the same at every k-point. Of the orders that were searched, the best altermagnet lies within 4 meV per Gd or Fe atom of it, which is too close to rank. That compares the best order of each sort on the structure and k-points of the search's rougher runs, and so leaves out what each gains by relaxing.", "The remaining notes are on the crystal's structure and ground state.", "The magnetic order is undecided, since the lowest states are too close to rank with confidence."]}}